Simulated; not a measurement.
{"material": "amorphous Sn₈₀Hf₁₅In₅ oxide", "nominal_atomic_percent": {"Hf": 5.04, "In": 1.68, "O": 66.39, "Sn": 26.89}, "how_its_cells_were_made": "The learned potential PET-MAD-S 1.6 cooled 6 melts of about 101 atoms (starting temperature 3300 to 3800 K) at 73 to 83 K/ps, with its pressure corrected to DFT's, to 45% of their starting temperature, and then to 300 K in a few ps. VASP, in r²SCAN+rVV10 without spin, then relaxed each glass's atoms and volume at 0 K. Springs kept the hot anions from pairing. So fast a quench leaves more disorder than a real glass has, and the composition may really crystallise or unmix.", "cells": 6, "density": {"method": "The volume that VASP's r²SCAN+rVV10 gave after the learned potential's quench.", "known_error": "It was 4% from the measured density (root mean square) in 45 oxide glasses and dense films.", "g_per_cm3": 7.03}, "thermal_conductivity": {"method": "Calculated by the harmonic theory of Allen and Feldman, in r²SCAN+rVV10 without spin, by our plane-wave PAW DFT code. That relaxed each cell's atoms again at its volume, to 0.003 eV/Å, and found its force constants by perturbation theory, at 500 eV and Γ. They were interpolated to 4×4×4 wavevectors, with the long-ranged forces of the Born charges. A mode's diffusivity sums its couplings to the others by the heat flux, and we gave that sum's delta function a Gaussian's standard deviation of 1.1 meV, which is four spacings of the lower half of the modes. The modes have Bose–Einstein statistics, and the structure is frozen at every temperature. Anharmonicity, the long free paths of sound waves, any electrons' heat and a film's interfaces are left out.", "known_error": "It usually reads low, and it failed its check on films. For about 55 bulk oxide glasses at room temperature, it gave a median 0.8 of the measured value, and 0.65 to 1.1 for eight in ten. About a quarter of those were measured as diffusivities, which we multiplied by our own heat capacities. For 19 oxide and nitride films the median was 0.8 too, but that range was 0.5 to 1.6, and it predicted the changes between one laboratory's films no better than assuming none. In–Zn and In–Ga–Zn oxides read 0.45 to 0.75, and no oxide of Hf or Zr could be checked. Other temperatures are nearly unchecked, and the cold values can be much lower still, as Si₃N₄'s was at 100 K.", "numerical_tests": "In tests on three to fourteen oxide cells each, other k-points, a higher cutoff or HSE06 moved the value at 300 K by under 2%. Twice the atoms moved Al₂O₃'s by 2%, and SiO₂'s by −1 ± 8%. VASP's force constants, with our own sum, agreed within 3% in two cells.", "cautions": ["Some of these results are doubtful; see the notes after them."], "at_300_k_w_per_m_k": 0.823, "its_standard_error_over_the_cells": 0.01, "by_cell_at_300_k_w_per_m_k": {"1": 0.813, "2": 0.864, "3": 0.853, "4": 0.775, "5": 0.844, "6": 0.791}, "thermal_diffusivity_at_300_k_mm2_per_s": 0.334, "by_temperature_w_per_m_k": {"100 K": 0.432, "150 K": 0.582, "200 K": 0.69, "250 K": 0.768, "300 K": 0.823, "400 K": 0.892, "500 K": 0.93, "600 K": 0.953}, "notes_on_the_results": {"cautions": ["In cell 2, the Bragg reflections are near or over our limit for a glass, so there may be some crystalline order.", "In cell 5, some interpolated modes away from Γ are imaginary, and are left out."]}}, "minimum_thermal_conductivity": {"method": "Cahill and Pohl's formula, for comparison, with the speeds of sound from Voigt's averages of VASP's r²SCAN+rVV10 elastic constants. For those a learned potential proposed how the ions follow a strain.", "known_error": "For about 75 oxides and nitrides, the value at 300 K was a median 1.0 times the measured one, and 0.7 to 1.6 for eight in ten. Such cells' Young's moduli average about a fifth under the measured ones, so the speeds are probably a tenth low.", "longitudinal_and_transverse_speeds_km_per_s": [5.18, 2.72], "at_300_k_w_per_m_k": 0.97, "at_high_temperature_w_per_m_k": 1.1}, "thermodynamics": {"method": "Our harmonic sums over the same r²SCAN+rVV10 modes of our DFT code, at constant volume.", "known_error": "They weren't checked against measurements. They leave out anharmonicity, expansion, the glass transition and the configurational entropy.", "heat_capacity_j_per_g_k": {"100 K": 0.145, "150 K": 0.218, "200 K": 0.276, "250 K": 0.319, "300 K": 0.351, "400 K": 0.392, "500 K": 0.415, "600 K": 0.429}, "vibrational_entropy_at_300_k_j_per_k_and_mole_of_atoms": 19.7, "zero_point_energy_mev_per_atom": 68.6}, "vibrations": {"method": "Our sums over the same harmonic r²SCAN+rVV10 modes and Allen–Feldman diffusivities of our DFT code, with the cells pooled. A participation ratio is 1 where all atoms share a mode's energy equally.", "known_error": "They weren't checked against measurements. In four cells of various glasses, VASP's wavenumbers agreed within about 5 cm⁻¹ (root mean square). So small a cell describes the lowest band poorly, and overstates a localised mode's participation ratio.", "columns": ["per cent of the modes", "their mean diffusivity in mm²/s", "per cent of the conductivity at 300 K", "their mean participation ratio at Γ", "per cent of the infrared intensity at Γ, by the Born charges of every cell"], "by_wavenumber_per_cm": {"0 to 50": [1.4, 1.014, 5.5, 0.15, 0.2], "50 to 100": [7.2, 0.533, 15.0, 0.25, 0.8], "100 to 150": [9.9, 0.439, 16.8, 0.3, 1.5], "150 to 200": [9.5, 0.396, 14.2, 0.36, 4.3], "200 to 250": [9.1, 0.313, 10.3, 0.39, 6.2], "250 to 300": [8.2, 0.246, 7.0, 0.38, 9.0], "300 to 350": [6.4, 0.225, 4.7, 0.33, 9.1], "350 to 400": [5.7, 0.221, 3.9, 0.28, 9.4], "400 to 450": [6.2, 0.248, 4.4, 0.27, 12.9], "450 to 500": [6.5, 0.28, 4.8, 0.28, 11.5], "500 to 550": [6.2, 0.28, 4.1, 0.28, 10.6], "550 to 600": [5.5, 0.271, 3.3, 0.26, 8.6], "600 to 650": [5.3, 0.255, 2.7, 0.25, 5.8], "650 to 700": [4.6, 0.229, 1.9, 0.22, 3.9], "700 to 750": [3.8, 0.171, 1.0, 0.15, 2.5], "750 to 800": [3.1, 0.079, 0.3, 0.08, 2.1], "800 to 850": [1.1, 0.035, 0.0, 0.04, 1.0], "850 to 900": [0.2, 0.016, 0.0, 0.02, 0.5], "900 to 950": [0.1, 0.008, 0.0, 0.01, 0.1]}}, "dielectric_response": {"method": "Perturbation theory in r²SCAN+rVV10 by our DFT code, on a shifted 2×2×2 mesh, with the ions' part from the harmonic modes at Γ. One soft mode can dominate that part in a cell, so these are medians over every cell.", "known_error": "These weren't themselves checked against measurements. In 356 oxide cells both constants were a median 2% above those of a method in VASP, whose static constant erred by about 25% against measured oxides. That one was 1.6 to 1.8 times too high for five of nine films with much La or Zr, and only 0.4 to 0.6 of the four highest measured constants, those of Nb₂O₅, SrTa₂O₆, LaLuO₃ and a bismuth borate.", "electronic_dielectric_constant": 4.3, "static_dielectric_constant": 14.8, "mean_born_charges_e": {"Hf": 4.96, "In": 3.49, "O": -2.15, "Sn": 4.17}}, "run_times": ["r²SCAN+rVV10 relaxation, perturbation theory with a field and Allen–Feldman sums in our DFT code, 6 runs (101 to 102 atoms): 620 to 677 s each on 16 vCPUs (AMD EPYC)."]}